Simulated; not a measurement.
{"formula": "Ti4C3Sb", "space_group": "P6_3/mmc", "property": "optical response and colour of a metal", "method": {"name": "r²SCAN", "program": "dft", "known_error": "In our tests on 21 metals, its reflectance near 633 nm missed the measured one by 4 percentage points in the median, but by 19 to 28 in copper, TiN and AuAl₂, and in an earlier test by 38 in VN."}, "notes": ["The spectrum is that of independent particles, without local fields or spin–orbit coupling. The free electrons' damping isn't calculated, but taken as 0.1 eV. The transitions between bands are smeared by 0.1 eV, and their lifetimes, which would smooth peaks and dips, are left out.", "A reflectance is a flat surface's at normal incidence, and the colour is that of its mirror reflection in daylight. They and ε are means over polarisations. The film is free-standing and has that mean ε, and the sunlight is AM1.5G. The sphere is far smaller than the wavelength, and a value for a range is a mean over photon energy. The dip is the lowest clear local minimum from 390 to 750 nm, and its place is only rough.", "The lowest plasmon is taken as the first energy at which ε₁ rises through zero with an ε₂ under 2, or under 5 if that zero is sharp. The strongest peak of energy loss can lie far higher. Over 8 eV ε₁ often grazes zero, so the plasmon can be many eV wide, and another zero could have counted. Its energy hasn't been tested against measurement."], "values": {"unscreened_plasma_energy_of_free_electrons_eV": 4.17, "least_unscreened_plasma_energy_over_polarisations_eV": 2.93, "polarisation_of_plasmon_and_onset": "across c", "lowest_plasmon_eV": 20.96, "interband_onset_eV": null, "reflectance_percent": {"450 nm": 44, "550 nm": 46, "633 nm": 52, "650 nm": 53}, "permittivity_at_633_nm": {"ε1": -1.3, "ε2": 16}, "dip_in_reflectance": {"wavelength_nm": 470, "reflectance_percent": 43}, "interband_ε2": {"0.5 eV": 61, "0.75 eV": 44, "1 eV": 37, "1.25 eV": 27, "1.5 eV": 23, "2 eV": 15, "3 eV": 16, "5 eV": 10}, "plasmonic_quality_−ε1/ε2_at_633_nm": 0.08, "colour_CIELAB": {"L*": 74, "a*": 3, "b*": 3, "C*": 4}, "sunlight_absorbed_by_an_opaque_piece_percent": 43, "daylight_through_a_10_nm_film_percent": 30, "width_of_hyperbolic_range_eV": 0.0, "absorption_of_a_small_sphere_in_water_um2_per_um3": {"400 to 700 nm": 14, "700 to 1350 nm": 5.6}, "mean_interband_ε2_from_800_to_2500_nm": 36}, "structure": {"cell": {"a": 3.145, "c": 23.22}, "sites": [["Ti", "4e", 0, 0, 0.1533], ["Ti", "4f", "1/3", "2/3", 0.0512], ["C", "2a", 0, 0, 0], ["C", "4f", "1/3", "2/3", 0.6082], ["Sb", "2c", "1/3", "2/3", 0.25]], "relaxed_in": "r²SCAN", "starting_structure": "a calculated one from the Open Quantum Materials Database"}, "ground_state": {"method": "r²SCAN", "program": "dft", "energy_above_hull_meV_per_atom": 4, "magnetic_order": "none"}, "notes_on_the_results": {"notes": ["The free electrons' plasma energy is 4.17 eV (4.7 across c and 2.9 along c). The plasmon is given for light polarised across c, where the crystal conducts best. That polarisation's ε₁ first rises through zero at 1.97 eV, but with an ε₂ of 16 that is too damped to count as a plasmon. The lowest zero that is sharp, or has little loss, is the plasmon at 20.96 eV.", "For light polarised across c, the ε₂ of the transitions between bands is already over 1 at 0.3 eV, the lowest energy that is looked at, so no onset is given. A clear window, in which it stays under 1 just above the plasmon, is looked for only where the plasmon lies under 5 eV.", "At 633 nm, depending on the polarisation, it reflects 50% across c and 55% along c, a contrast of 5 points.", "The absorption of a small sphere of it in water has no strong, clear peak between 0.5 and 5 eV, but rises to 47 μm² per μm³ by 5 eV. The sphere's plasmon needs ε₁ near −3.5 and a small ε₂.", "From 3.56 eV to 5.06 eV, ε₁ is negative for one polarisation and positive for another, and that is the widest of several such stretches. But to count as hyperbolic it has to be larger in size than ε₂ in both, and no such range is 0.05 eV wide. Within that stretch it comes nearest at 3.87 eV, where ε is −2.9 + 16i across c and 2.6 + 14i along c."]}, "run_times": {"this_property": ["r²SCAN single point with independent-particle optics (16 atoms, 392 k-points, 181 bands, k·p interpolation between the k-points): 2.8 min on 4 vCPUs (AMD EPYC)."]}}